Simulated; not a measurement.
{"material": "amorphous SiO₂/largely crystalline HfO₂ with an oxide layer of 50% La and 50% Pr", "family": "dipole layers between amorphous silica and largely crystalline hafnia", "design": {"dopant": "Pr", "codopant": "La", "share": 50}, "added_cations_1e14_per_cm2": {"La": 3.63, "Pr": 3.63}, "method": "Learned potentials made this structure. NEP89 quenched the two films, and PET-MAD relaxed them, and then, with every mass set to 25 u, melted the middle of the stack at 5000 K, held it at 3200 K for 4.5 ps, cooled it to 1400 K in 9 ps and then to 100 K, and relaxed it. r²SCAN in our DFT code at 500 eV (PAW, Γ point, dipole correction) then relaxed it for up to 12 steps, towards 0.12 eV/Å. Atoms tagged 0 stayed where the potentials put them, and those tagged 2 moved as one body. The undoped stacks' and crystalline oxides' values were calculated beforehand in our DFT code, with the same PAW files. A threshold shift is the vacuum step of a blank, which is the same stack with a layer of HfO₂, less this stack's. The learned potential is poor for open 4f shells, so it melted La in place of Pr, and only the DFT relaxation tells the two apart. There Pr is trivalent, with its 4f electrons held in the core, so their levels are left out of the gap.", "check_against_measurements": "This method missed its check: for six elements, differences between mean shifts were 0.32 V off, where 0.25 was allowed and predicting no change gives 0.44. That supports a large change's direction, and not its size. The other quantities are unchecked. No measured shift was compared for Pr.", "limits": "There is no silicon channel, gate metal or fixed charge, and the layer was put at the interface by hand. The potentials have no explicit long-range electrostatics. PET-MAD's energies favour large dipoles more than r²SCAN's do, so it probably exaggerates differences between layers. The slab's free faces can set its gap. The melt's height is fixed by an assumed volume for each oxide, which the added thickness mostly repeats.", "note": "This is one small glass. Its step scatters from glass to glass by 0.6 to 1.2 V, depending on the layer, so only the mean of many is a prediction. A state's shares are as our DFT code divides it among the atoms, and another division would give other shares.", "caution": "Some of these results are doubtful; see the notes after them.", "zero_of_the_shifts": "The blank only adds HfO₂ to HfO₂, which should shift nothing, yet its vacuum step lies 0.26 ± 0.05 V from that of the stack with no layer, for an unknown cause. So the zero of these shifts is unsure by about that much, and those from the blank were mostly more negative than the measured ones.", "threshold_shift_of_all_cells_V": {"mean": -0.665, "standard_error": 0.074, "cells": 126, "mean_from_the_stack_with_no_layer": -0.4}, "r2SCAN": {"vacuum_step_hafnia_less_silica_eV": -0.851, "slab_gap_eV": 4.432, "highest_filled_state_shares": {"O": 0.94, "Si": 0.0, "Hf": 0.04, "Pr": 0.01, "La": 0.01}, "lowest_empty_state_shares": {"O": 0.4, "Si": 0.0, "Hf": 0.59, "Pr": 0.0, "La": 0.01}, "threshold_shift_V": -0.564, "largest_force_left_eV_per_angstrom": 0.098, "dopants": {"La": {"effective_coordination_number": 5.61, "oxygen_bond_angstrom": 2.426, "share_of_its_oxygens_on_Si": 0.33, "share_of_its_oxygens_on_Hf": 0.67}, "Pr": {"effective_coordination_number": 5.62, "oxygen_bond_angstrom": 2.413, "share_of_its_oxygens_on_Si": 0.41, "share_of_its_oxygens_on_Hf": 0.64}}, "Si_O_Si_bridges": 42, "oxygens_on_one_Si": 12, "O_O_bonds": 0}, "structure_from_the_learned_potentials": {"cell_angstrom": [10.5, 10.5, 29.0], "elements": "O O O O O Si Si O Si Si Si O Si Si O O O Si O Si Si O O Si Si Si O O O O O Si O O O O O O O O Si O O O Si O O O O O O O O Si O O O Si Si O Si Si Si O Si O Si O O O O O Hf O O O Hf O Hf O O O O O O O Hf O O O Hf Hf O O O O Hf O O O O O O Hf Hf O Hf O Hf O O Hf O O Hf Hf O O Hf O Hf O Hf O Hf O Hf O O Hf O Hf O O Hf O O O O O O O Hf Hf O O Pr La Pr O La O O O O Pr Pr O O La La O O O", "tags": "10101100000011110010110100110001001100111010000101011100101101001011011021122222121211221221222121211111111222211122211221121112221212122121121111111111111111111111", "positions_angstrom": [[9.848, 7.392, 10.374], [6.463, 9.793, 5.01], [8.255, 6.002, 11.957], [7.145, 3.904, 5.391], [4.736, 3.026, 13.653], [9.329, 0.787, 8.769], [5.062, 9.721, 5.848], [4.737, 3.018, 5.934], [2.286, 0.317, 5.928], [1.471, 7.931, 7.197], [6.609, 5.971, 8.283], [3.157, 4.156, 7.664], [2.112, 5.534, 11.538], [9.606, 5.92, 11.036], [1.311, 8.163, 8.806], [3.096, 4.481, 12.279], [5.326, 6.929, 7.909], [5.747, 4.28, 6.126], [1.233, 9.06, 11.22], [3.699, 2.698, 7.124], [0.279, 8.666, 9.968], [4.715, 2.8, 10.968], [3.79, 0.089, 5.292], [4.593, 3.783, 12.242], [8.681, 3.822, 5.959], [6.807, 9.943, 8.277], [9.926, 9.971, 9.534], [5.81, 4.864, 12.164], [4.597, 8.189, 5.738], [6.177, 4.528, 7.677], [0.676, 4.201, 8.303], [3.888, 1.913, 9.859], [8.748, 3.639, 7.579], [8.982, 10.395, 5.071], [9.543, 9.062, 16.448], [6.64, 6.002, 9.894], [1.889, 9.407, 6.639], [8.011, 6.479, 7.562], [9.761, 2.186, 9.498], [7.703, 0.753, 8.718], [2.155, 4.116, 8.936], [4.516, 2.015, 8.343], [7.008, 2.357, 15.003], [9.978, 0.842, 7.287], [9.97, 1.032, 5.671], [5.452, 10.163, 7.387], [8.366, 7.775, 5.248], [2.436, 2.728, 9.743], [2.732, 6.909, 6.944], [3.394, 9.289, 12.78], [0.962, 0.732, 5.064], [1.095, 7.677, 18.008], [3.82, 0.39, 10.297], [0.303, 2.491, 15.023], [9.45, 2.54, 5.312], [2.49, 1.681, 6.801], [5.9, 7.424, 12.102], [7.912, 9.303, 5.589], [2.014, 8.47, 12.524], [6.417, 9.14, 9.59], [9.066, 6.73, 6.303], [6.66, 6.114, 11.527], [4.341, 6.862, 6.599], [4.889, 5.607, 5.694], [5.389, 2.234, 14.945], [9.337, 5.275, 5.621], [9.734, 3.677, 8.848], [6.676, 2.435, 19.997], [0.046, 7.358, 6.633], [2.38, 5.381, 9.937], [9.274, 4.766, 9.947], [7.828, 9.237, 7.223], [9.521, 9.385, 22.45], [9.26, 5.806, 20.285], [1.407, 5.021, 17.168], [0.134, 0.635, 22.17], [6.853, 7.634, 23.541], [5.701, 2.385, 23.98], [4.262, 2.383, 22.461], [2.893, 9.376, 23.923], [9.151, 9.411, 20.294], [0.449, 5.885, 23.986], [1.368, 2.888, 19.325], [5.702, 5.888, 23.98], [3.868, 4.326, 18.211], [9.23, 2.34, 20.22], [6.854, 4.135, 23.546], [2.892, 5.88, 23.934], [3.922, 9.231, 20.229], [0.135, 4.133, 22.174], [9.519, 2.385, 22.453], [2.623, 7.673, 19.786], [2.856, 0.633, 21.975], [5.382, 4.133, 22.164], [2.893, 2.375, 23.939], [3.901, 7.339, 18.218], [9.52, 5.885, 22.449], [4.039, 2.602, 20.23], [0.45, 2.382, 23.99], [0.222, 0.978, 14.481], [7.027, 6.359, 15.309], [1.274, 9.178, 19.962], [6.636, 9.41, 19.734], [5.273, 2.48, 18.409], [10.42, 5.901, 18.461], [6.775, 9.05, 15.844], [8.068, 7.605, 16.565], [5.383, 7.631, 22.155], [4.264, 5.881, 22.46], [2.859, 7.621, 21.974], [8.14, 2.389, 23.918], [7.708, 7.72, 19.942], [9.07, 7.581, 18.482], [4.023, 5.878, 20.353], [1.602, 7.63, 23.56], [1.6, 4.13, 23.566], [8.109, 4.135, 21.961], [8.98, 0.538, 18.284], [5.282, 5.903, 18.711], [8.109, 0.639, 21.961], [6.85, 0.636, 23.544], [3.475, 8.741, 15.742], [10.354, 9.341, 18.524], [8.141, 9.386, 23.911], [2.691, 4.232, 19.919], [9.258, 4.145, 18.282], [7.672, 0.641, 19.81], [2.857, 4.123, 21.982], [0.451, 9.383, 23.987], [4.266, 9.381, 22.452], [1.9, 2.709, 15.426], [1.602, 0.631, 23.562], [3.953, 0.996, 17.965], [0.137, 7.636, 22.166], [7.869, 4.171, 19.837], [5.702, 9.385, 23.974], [8.141, 5.889, 23.913], [6.604, 7.338, 18.029], [8.111, 7.633, 21.958], [1.162, 8.472, 13.864], [6.681, 5.918, 20.188], [5.38, 0.635, 22.159], [10.238, 2.219, 18.396], [2.994, 4.185, 16.29], [0.499, 5.493, 11.812], [3.426, 5.783, 15.258], [5.142, 7.53, 14.498], [4.462, 8.789, 10.516], [8.34, 4.369, 15.592], [6.561, 0.978, 17.892], [5.092, 9.475, 17.7], [9.807, 2.41, 16.4], [10.118, 3.746, 14.301], [2.622, 7.007, 12.007], [4.82, 0.738, 14.949], [2.59, 0.138, 14.775], [2.522, 0.668, 19.704], [1.455, 5.847, 19.85], [6.506, 4.279, 18.186], [1.485, 7.174, 15.794], [8.308, 0.449, 15.869], [9.609, 6.208, 16.41], [4.797, 3.047, 16.258], [0.907, 0.53, 17.974]]}, "structure_after_r2SCAN": {"cell_angstrom": [10.5, 10.5, 29.0], "elements": "O O O O O Si Si O Si Si Si O Si Si O O O Si O Si Si O O Si Si Si O O O O O Si O O O O O O O O Si O O O Si O O O O O O O O Si O O O Si Si O Si Si Si O Si O Si O O O O O Hf O O O Hf O Hf O O O O O O O Hf O O O Hf Hf O O O O Hf O O O O O O Hf Hf O Hf O Hf O O Hf O O Hf Hf O O Hf O Hf O Hf O Hf O Hf O O Hf O Hf O O Hf O O O O O O O Hf Hf O O Pr La Pr O La O O O O Pr Pr O O La La O O O", "tags": "10101100000011110010110100110001001100111010000101011100101101001011011021122222121211221221222121211111111222211122211221121112221212122121121111111111111111111111", "positions_angstrom": [[9.797, 7.361, 10.281], [6.463, 9.793, 5.01], [8.277, 6.005, 11.945], [7.145, 3.904, 5.391], [4.74, 2.983, 13.536], [9.309, 0.786, 8.76], [5.062, 9.721, 5.848], [4.737, 3.018, 5.934], [2.286, 0.317, 5.928], [1.471, 7.931, 7.197], [6.609, 5.971, 8.283], [3.157, 4.156, 7.664], [2.129, 5.561, 11.475], [9.61, 5.911, 10.999], [1.3, 8.174, 8.797], [3.105, 4.512, 12.226], [5.326, 6.929, 7.909], [5.747, 4.28, 6.126], [1.115, 9.04, 11.22], [3.699, 2.698, 7.124], [0.227, 8.651, 9.934], [4.748, 2.894, 10.87], [3.79, 0.089, 5.292], [4.6, 3.814, 12.181], [8.681, 3.822, 5.959], [6.807, 9.943, 8.277], [9.87, 9.947, 9.498], [5.808, 4.91, 12.166], [4.597, 8.189, 5.738], [6.177, 4.528, 7.677], [0.676, 4.201, 8.303], [3.888, 1.948, 9.851], [8.748, 3.639, 7.579], [8.982, 10.395, 5.071], [9.419, 8.856, 16.273], [6.662, 5.988, 9.884], [1.889, 9.407, 6.639], [8.011, 6.479, 7.562], [9.766, 2.17, 9.49], [7.684, 0.772, 8.691], [2.153, 4.115, 8.923], [4.516, 2.015, 8.343], [7.028, 2.235, 14.817], [9.978, 0.842, 7.287], [9.97, 1.032, 5.671], [5.452, 10.163, 7.387], [8.366, 7.775, 5.248], [2.425, 2.735, 9.734], [2.732, 6.909, 6.944], [3.321, 9.329, 12.69], [0.962, 0.732, 5.064], [1.0, 7.44, 17.848], [3.809, 0.44, 10.314], [0.332, 2.199, 14.754], [9.45, 2.54, 5.312], [2.49, 1.681, 6.801], [5.943, 7.446, 12.057], [7.912, 9.303, 5.589], [1.977, 8.457, 12.465], [6.447, 9.131, 9.584], [9.066, 6.73, 6.303], [6.691, 6.122, 11.506], [4.341, 6.862, 6.599], [4.889, 5.607, 5.694], [5.413, 2.091, 14.746], [9.337, 5.275, 5.621], [9.738, 3.66, 8.845], [6.56, 2.166, 19.781], [0.046, 7.358, 6.633], [2.391, 5.4, 9.882], [9.268, 4.731, 9.952], [7.828, 9.237, 7.223], [9.383, 9.126, 22.202], [9.149, 5.516, 20.024], [1.386, 4.77, 16.935], [-0.004, 0.376, 21.922], [6.714, 7.375, 23.293], [5.563, 2.125, 23.732], [4.124, 2.124, 22.212], [2.755, 9.117, 23.674], [9.025, 9.161, 20.054], [0.311, 5.626, 23.738], [1.266, 2.607, 19.097], [5.564, 5.629, 23.732], [3.787, 4.04, 18.0], [9.118, 2.102, 19.968], [6.715, 3.876, 23.298], [2.754, 5.62, 23.686], [3.81, 8.976, 19.942], [-0.004, 3.874, 21.925], [9.38, 2.126, 22.204], [2.489, 7.422, 19.558], [2.718, 0.374, 21.727], [5.244, 3.874, 21.916], [2.755, 2.116, 23.691], [3.756, 7.03, 17.972], [9.382, 5.626, 22.201], [3.916, 2.317, 19.989], [0.311, 2.123, 23.742], [0.328, 0.695, 14.216], [7.047, 6.054, 15.103], [1.157, 8.948, 19.764], [6.537, 9.151, 19.515], [5.174, 2.201, 18.182], [10.333, 5.641, 18.219], [6.711, 8.749, 15.608], [8.03, 7.334, 16.351], [5.245, 7.372, 21.906], [4.126, 5.622, 22.211], [2.721, 7.362, 21.726], [8.002, 2.129, 23.67], [7.591, 7.453, 19.702], [8.979, 7.315, 18.269], [3.91, 5.609, 20.118], [1.463, 7.371, 23.311], [1.462, 3.871, 23.318], [7.971, 3.876, 21.713], [8.893, 0.314, 18.054], [5.179, 5.632, 18.492], [7.971, 0.38, 21.713], [6.712, 0.376, 23.295], [3.532, 8.535, 15.628], [10.244, 9.106, 18.32], [8.002, 9.126, 23.662], [2.58, 3.964, 19.679], [9.158, 3.878, 17.972], [7.566, 0.391, 19.578], [2.719, 3.863, 21.734], [0.312, 9.123, 23.739], [4.128, 9.122, 22.204], [1.918, 2.452, 15.214], [1.464, 0.372, 23.313], [3.837, 0.734, 17.668], [-0.001, 7.376, 21.917], [7.764, 3.902, 19.588], [5.564, 9.126, 23.725], [8.003, 5.629, 23.665], [6.506, 7.064, 17.787], [7.973, 7.373, 21.71], [1.19, 8.31, 13.829], [6.568, 5.662, 19.968], [5.242, 0.376, 21.91], [10.152, 1.963, 18.144], [2.98, 3.946, 16.077], [0.52, 5.531, 11.766], [3.507, 5.565, 15.119], [5.186, 7.265, 14.374], [4.491, 8.848, 10.551], [8.454, 4.114, 15.372], [6.474, 0.708, 17.667], [5.011, 9.182, 17.54], [9.823, 2.122, 16.121], [10.167, 3.452, 14.01], [2.662, 7.044, 11.882], [4.908, 0.585, 14.646], [2.648, 0.001, 14.758], [2.43, 0.416, 19.441], [1.35, 5.574, 19.615], [6.398, 4.009, 17.992], [1.641, 6.989, 15.706], [8.166, 0.194, 15.658], [9.619, 6.003, 16.2], [4.778, 2.805, 16.087], [0.822, 0.264, 17.74]]}, "notes_on_the_results": {"known_limit": "Where our DFT code holds a lanthanide's 4f shell in the core, it uses pslibrary's PAW files with an added f projector. That projector was set by agreement with VASP, so a repeat in VASP isn't wholly independent. "}, "run_times": ["melt and quench of 2 cells with the learned potential PET-MAD, 64 runs (164 atoms): 2,612 to 6,873 s each on 4 vCPUs (AMD EPYC, Intel Xeon).", "r²SCAN relaxation in our DFT code, 126 runs (164 atoms): 172 to 1,145 s each on 16 vCPUs (AMD EPYC, Intel Xeon).", "HSE06 single point in our DFT code, 4 runs (164 atoms): 485 to 807 s each on 16 vCPUs (AMD EPYC, Intel Xeon)."]}